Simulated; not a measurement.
{"formula": "ZnCo2O4", "space_group": "Fd-3m", "property": "the band gap in LAK, TASK, mTASK or HLE17, semilocal stand-ins for a hybrid", "method": {"name": "a meta-GGA made for gaps, starting from the crystal as relaxed in r²SCAN+U (U = 2.3 eV on Co)", "program": "VASP 6.6.1", "settings": {"functional": "LAK"}, "run_in": "LAK", "in_general": "Each meta-GGA is self-consistent on the ground state's structure and magnetic order, without spin–orbit coupling. Against measured gaps, our mean signed errors for s–p semiconductors and for insulators over 4.5 eV were: TASK +0.1 and −0.5 eV, mTASK +0.4 and +0.5, LAK −0.2 and −2.4, HLE17 −0.3 and −1.7, and r²SCAN −0.6 and −2.5. All were low for oxides with empty d shells, and TASK averaged −0.7 in oxides and fluorides. VASP gives the levels, and our own scripts find the band edges. Any check in GPAW calls Libxc through a wrapper of our own for LAK and HLE17, and makes some of its PAW files afresh."}, "values": {"band_gap_in_LAK_in_eV": 2.1, "excess_of_the_least_direct_gap_over_the_band_gap_in_LAK_in_eV": 0.02}, "structure": {"origin_choice": 2, "cell": {"a": 8.068}, "sites": [["Zn", "8a", 0.125, 0.125, 0.125], ["Co", "16d", 0.5, 0.5, 0.5], ["O", "32e", 0.2638, 0.2638, 0.2638]], "relaxed_in": "r²SCAN+U (U = 2.3 eV on Co)", "starting_structure": "a calculated one from the Materials Project"}, "notes_on_the_results": {"notes": ["Band gap in LAK, by VASP, on the structure that r²SCAN+U gave: 2.10 eV, indirect, from a point near k = (1, 0.17, 0.17) to a point near k = (0.89, 0, 0). At their nearest, the two edges' k-points lie 0.20 Å⁻¹ apart. The least direct gap is 2.12 eV, at a point near k = (0.89, 0, 0). Here k is in the reciprocal axes of the conventional cell.", "Band gap in r²SCAN+U itself, by our DFT code in the ground state: 2.62 eV, indirect, from a point near k = (0.68, 0.68, 0) to a point near k = (0.89, 0, 0)."]}, "run_times": {"this_calculation": ["VASP, LAK ground state and band-edge search (14 atoms, 4×4×4 k-mesh): 4.2 min on 16 vCPUs (AMD EPYC)."]}}